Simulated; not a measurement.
{"material": "Fd-3m TiW(110) [bcc (110)] on C2/m Pt₃Si(10-1)", "family": "joints between two conductors", "design": {"substrate": "Pt3Si", "film": "TiW", "fit": 1}, "method": "One abrupt interface between two stoichiometric slabs in vacuum, at 0 K, with the film strained to the substrate. Indices are on the axes of each space group's standard setting. Each crystal was relaxed beforehand in r²SCAN+rVV10 in VASP. The learned potential PET-MAD ranked its faces and endings, and with D3 chose the arrangement, and but for magnetic metals and some other magnets set the film's thinning and inner displacements and each slab's far face, which DFT holds as they are. r²SCAN+rVV10 in our DFT code (PAW, 480 eV, dipole correction) relaxed up to 6 Å on each side of the interface, and the same atoms of each slab alone, for up to three pairs of endings. The values are those of the pair with the highest work of separation less the cost of its two cuts, which is the potential's less what the bare slabs gain in DFT.", "check_against_measurements": {"summary": "The works were compared with published values for 30 pairs. The 6 pairs of solid elements, whose values rest on estimated surface energies, were 0.27 J/m² off (root mean square), but the 24 of a metal on a carbide, nitride or boride, mostly measured as liquid drops and then raised by 28% (the median by which the solid metals' calculated surface energies exceed their liquids' measured surface tensions), were 1.3 J/m² too high on average, and their differences hardly beat predicting none (1.15 against 1.26 J/m²). The work functions of 41 faces, nearly all of elements, were 0.31 eV off, and 0.11 eV too low on average. Works between other compounds, and the distance, are unchecked. About a fifth of the library was added after this comparison: most of its magnets, ordered alloys and semimetals, every crystal of over 24 atoms, and those with Pr, Nd or a noble gas.", "properties": {"work of separation": {"bar": "missed, with an error in a change of 1.18 J/m², against a bar of 0.45 and 1.44 for predicting no change", "least_change_taken_as_resolved": "1.45 J/m²"}, "contact potential": {"bar": "missed, with an error in a change of 0.41 eV, against a bar of 0.30 and 0.82 for predicting no change", "least_change_taken_as_resolved": "0.45 eV"}}}, "warnings": ["TiW is a small ordered cell, which stands for a crystal whose mixed atoms are usually disordered.", "Nothing tests how far the two crystals would react in time, or whether this interface could be grown. Other faces, endings or oxygen contents can give very different values."], "caution": "Some of these results are doubtful; see the notes after them.", "substrate": {"formula": "Pt3Si", "space_group": "C2/m", "lattice_lengths_A": [7.682, 7.844, 5.382], "face": "(10-1)", "cells_in_the_ending": 1, "outer_planes_before_relaxing": "Si, Pt at 0.3 Å, Pt₄ at 1.1 Å, Pt at 1.9 Å", "on_the_relaxed_bare_face": "each element's outermost atom lies at a depth of 0.0 Å for Si and 0.4 Å for Pt", "bare_work_function_eV": 5.23}, "film": {"formula": "TiW", "space_group": "Fd-3m", "lattice_lengths_A": [6.341, 6.341, 6.341], "face": "(110)", "cells_in_the_ending": 1, "outer_planes_before_relaxing": "Ti₂W₂, Ti₂W₂ at 2.2 Å", "on_the_relaxed_bare_face": "each element's outermost atom lies at a depth of 0.0 Å for Ti and 0.2 Å for W", "note": "The lattice lengths are the unstrained crystal's, and the bare levels the strained film's.", "bare_work_function_eV": 4.6}, "fit": "3 cells of TiW(110) on 2 of Pt₃Si(10-1), with [1-1-2] along [010], in 88.1 Å² and 152 atoms; the film is strained by +2.3% and +1.0% in the plane and −1.8% along its normal", "values": {"work_of_separation_J_per_m2": 4.44, "shortest_distance_across_A": 2.51, "contact_potential_eV": -0.63}, "standard_errors": {}, "definitions": {"work_of_separation_J_per_m2": "The energy to part the interface into two relaxed slabs, with the film still strained.", "shortest_distance_across_A": "The shortest distance between an atom of the substrate and one of the film.", "contact_potential_eV": "The film's work function less the substrate's, on the bare faces that join."}, "search": ["the learned potential PET-MAD, with D3's dispersion, relaxed 32 placings, and has a work of separation of 4.90 J/m² for this one", "Pt₃Si ends, before relaxing and in one cell of its face, in Si, Pt at 0.3 Å, Pt₄ at 1.1 Å, Pt at 1.9 Å", "TiW ends, before relaxing and in one cell of its face, in Ti₂W₂, Ti₂W₂ at 2.2 Å", "TiW's indices are on its ordered cell's axes, and its (110) is the (110) face of its parent bcc"], "other_endings": [], "bonding": "shortest distance across 2.51 Å (Ti–Pt, the film's atom first); contacts within 1.17 times their covalent radii and 0.7 Å of both atoms' shortest: Ti–Pt 20.4 per nm² at 2.51–3.32 Å, W–Pt 19.3 per nm² at 2.62–3.17 Å, W–Si 3.4 per nm² at 2.70–2.80 Å, Ti–Si 3.4 per nm² at 2.74–2.83 Å", "structure": {"cell_A": [[0.0, 7.844, 0.0], [-11.234, 0.0, 0.0], [0.0, 0.0, 38.4]], "symbols": "Si Pt Pt Pt Pt Pt Pt Si Si Pt Pt Pt Pt Pt Pt Si Si Pt Pt Pt Pt Pt Pt Si Si Pt Pt Pt Pt Pt Pt Si Si Pt Pt Pt Pt Pt Pt Si Si Pt Pt Pt Pt Pt Pt Si Si Pt Pt Pt Pt Pt Pt Si Si Pt Pt Pt Pt Pt Pt Si Si Pt Pt Pt Pt Pt Pt Si Si Pt Pt Pt Pt Pt Pt Si Ti Ti W W Ti Ti W W Ti Ti W W Ti Ti W W Ti Ti W W Ti Ti W W Ti Ti W W Ti Ti W W Ti Ti W W Ti Ti W W Ti Ti W W Ti Ti W W Ti Ti W W Ti Ti W W Ti Ti W W Ti Ti W W Ti Ti W W Ti Ti W W", "substrate_atoms": 80, "positions_from_the_learned_potential_A": [[-4.26, 0.0, 6.56], [-1.51, 3.92, 6.91], [-0.25, 1.48, 7.47], [-0.25, 6.37, 7.47], [-3.05, 6.06, 7.43], [-3.05, 1.79, 7.43], [-4.64, 3.92, 8.29], [-1.84, 0.0, 8.5], [-1.33, 3.92, 9.12], [-4.21, 0.0, 9.39], [-2.99, 5.35, 10.15], [-2.99, 2.5, 10.15], [-0.16, 2.13, 10.19], [-0.16, 5.72, 10.19], [-1.78, 0.0, 10.87], [-4.57, 3.93, 11.28], [-4.17, 0.0, 11.72], [-1.36, 3.92, 12.06], [-0.13, 1.44, 12.84], [-0.13, 6.4, 12.84], [-2.94, 6.07, 12.84], [-2.94, 1.78, 12.84], [-4.52, 3.92, 13.62], [-1.67, 7.83, 14.03], [-1.24, 3.82, 14.43], [-4.06, 0.04, 14.64], [-2.92, 5.28, 15.52], [-2.87, 2.43, 15.56], [-0.08, 2.03, 15.57], [-0.11, 5.84, 15.56], [-1.82, 0.03, 16.47], [-4.47, 3.85, 16.63], [-4.07, 7.01, 16.83], [-1.26, 3.92, 17.22], [-4.08, 0.32, 18.85], [-5.3, 5.67, 18.65], [-2.53, 5.83, 18.6], [-1.89, 1.91, 18.71], [-4.78, 2.95, 18.79], [-0.84, 7.65, 18.68], [-9.88, 0.0, 6.56], [-7.13, 3.92, 6.91], [-5.87, 1.48, 7.47], [-5.87, 6.37, 7.47], [-8.66, 6.06, 7.43], [-8.66, 1.79, 7.43], [-10.26, 3.92, 8.29], [-7.45, 0.0, 8.5], [-6.95, 3.92, 9.12], [-9.83, 0.0, 9.39], [-8.6, 5.35, 10.15], [-8.61, 2.5, 10.15], [-5.78, 2.13, 10.19], [-5.78, 5.72, 10.19], [-7.4, 0.0, 10.87], [-10.19, 3.93, 11.28], [-9.78, 0.0, 11.72], [-6.98, 3.92, 12.06], [-5.75, 1.44, 12.84], [-5.75, 6.4, 12.84], [-8.56, 6.07, 12.84], [-8.56, 1.78, 12.84], [-10.14, 3.92, 13.62], [-7.29, 7.83, 14.03], [-6.87, 3.8, 14.44], [-9.69, 0.04, 14.64], [-8.53, 5.28, 15.48], [-8.51, 2.44, 15.61], [-5.69, 2.03, 15.55], [-5.72, 5.87, 15.53], [-7.42, 0.05, 16.47], [-10.14, 3.88, 16.62], [-9.63, 7.02, 16.81], [-6.8, 3.98, 17.15], [-9.67, 0.29, 18.89], [-10.8, 5.58, 18.52], [-8.06, 5.88, 18.58], [-7.61, 2.04, 18.64], [-10.4, 2.87, 18.79], [-6.46, 0.01, 18.69], [-5.0, 3.07, 31.84], [-7.83, 3.03, 31.84], [-9.68, 0.44, 31.68], [-6.89, 0.42, 31.67], [-8.76, 1.74, 29.61], [-7.82, 6.97, 29.61], [-5.95, 1.75, 29.65], [-6.89, 4.35, 29.65], [-5.02, 3.05, 27.42], [-7.82, 3.05, 27.42], [-9.7, 0.43, 27.42], [-6.89, 0.44, 27.42], [-8.75, 1.75, 25.22], [-7.83, 6.96, 25.22], [-5.95, 1.74, 25.23], [-6.88, 4.36, 25.2], [-4.99, 3.05, 22.99], [-7.78, 3.07, 22.98], [-9.7, 0.43, 23.05], [-6.89, 0.42, 23.03], [-8.75, 1.8, 20.88], [-7.83, 6.95, 20.85], [-5.96, 1.64, 20.87], [-6.83, 4.27, 20.71], [-8.74, 5.69, 31.84], [-0.34, 5.64, 31.84], [-2.19, 3.05, 31.68], [-10.64, 3.03, 31.67], [-1.27, 4.35, 29.61], [-0.33, 1.75, 29.61], [-9.69, 4.36, 29.65], [-10.63, 6.97, 29.65], [-8.76, 5.67, 27.42], [-0.33, 5.67, 27.42], [-2.21, 3.05, 27.42], [-10.63, 3.05, 27.42], [-1.27, 4.36, 25.2], [-0.32, 1.75, 25.22], [-9.7, 4.35, 25.21], [-10.64, 6.97, 25.24], [-8.78, 5.65, 23.02], [-0.36, 5.61, 22.99], [-2.17, 3.09, 22.98], [-10.59, 3.05, 22.96], [-1.16, 4.3, 20.48], [-0.35, 1.63, 20.81], [-9.57, 4.4, 20.8], [-10.69, 6.93, 20.99], [-1.25, 0.46, 31.84], [-4.09, 0.41, 31.84], [-5.94, 5.67, 31.68], [-3.15, 5.65, 31.67], [-5.02, 6.97, 29.61], [-4.08, 4.36, 29.61], [-2.2, 6.97, 29.65], [-3.14, 1.74, 29.65], [-1.27, 0.44, 27.42], [-4.08, 0.44, 27.42], [-5.95, 5.66, 27.42], [-3.14, 5.67, 27.42], [-5.03, 6.96, 25.23], [-4.08, 4.36, 25.21], [-2.22, 6.97, 25.24], [-3.13, 1.76, 25.24], [-1.27, 0.45, 23.06], [-4.09, 0.44, 23.09], [-5.97, 5.62, 22.96], [-3.15, 5.67, 22.99], [-5.02, 6.95, 20.92], [-3.97, 4.4, 20.7], [-2.18, 7.05, 20.93], [-3.2, 1.79, 20.98]], "relaxed_positions_A": [[-4.26, 0.0, 6.56], [-1.51, 3.92, 6.91], [-0.25, 1.48, 7.47], [-0.25, 6.37, 7.47], [-3.05, 6.06, 7.43], [-3.05, 1.79, 7.43], [-4.64, 3.92, 8.29], [-1.84, 0.0, 8.5], [-1.33, 3.92, 9.12], [-4.21, 0.0, 9.39], [-2.99, 5.35, 10.15], [-2.99, 2.5, 10.15], [-0.16, 2.13, 10.19], [-0.16, 5.72, 10.19], [-1.78, 0.0, 10.87], [-4.57, 3.93, 11.28], [-4.17, 0.0, 11.72], [-1.36, 3.92, 12.06], [-0.13, 1.44, 12.84], [-0.13, 6.4, 12.84], [-2.94, 6.07, 12.84], [-2.94, 1.78, 12.84], [-4.52, 3.92, 13.62], [-1.69, 7.83, 13.99], [-1.24, 3.8, 14.42], [-4.07, 0.04, 14.64], [-2.9, 5.28, 15.52], [-2.86, 2.4, 15.57], [-0.06, 2.02, 15.56], [-0.05, 5.8, 15.56], [-1.77, -0.01, 16.43], [-4.47, 3.82, 16.58], [-4.02, 7.03, 16.83], [-1.24, 3.91, 17.21], [-4.11, 0.35, 18.85], [-5.32, 5.67, 18.68], [-2.53, 5.81, 18.64], [-1.93, 1.92, 18.69], [-4.74, 2.97, 18.8], [-0.88, 7.65, 18.69], [-9.88, 0.0, 6.56], [-7.13, 3.92, 6.91], [-5.87, 1.48, 7.47], [-5.87, 6.37, 7.47], [-8.66, 6.06, 7.43], [-8.66, 1.79, 7.43], [-10.26, 3.92, 8.29], [-7.45, 0.0, 8.5], [-6.95, 3.92, 9.12], [-9.83, 0.0, 9.39], [-8.6, 5.35, 10.15], [-8.61, 2.5, 10.15], [-5.78, 2.13, 10.19], [-5.78, 5.72, 10.19], [-7.4, 0.0, 10.87], [-10.19, 3.93, 11.28], [-9.78, 0.0, 11.72], [-6.98, 3.92, 12.06], [-5.75, 1.44, 12.84], [-5.75, 6.4, 12.84], [-8.56, 6.07, 12.84], [-8.56, 1.78, 12.84], [-10.14, 3.92, 13.62], [-7.3, 7.84, 13.98], [-6.86, 3.79, 14.43], [-9.69, 0.04, 14.64], [-8.51, 5.29, 15.51], [-8.49, 2.42, 15.62], [-5.69, 2.01, 15.53], [-5.67, 5.82, 15.55], [-7.38, -0.0, 16.43], [-10.11, 3.84, 16.6], [-9.61, 7.09, 16.83], [-6.8, 3.95, 17.18], [-9.75, 0.31, 18.92], [-10.78, 5.59, 18.49], [-8.05, 5.91, 18.63], [-7.66, 2.02, 18.65], [-10.42, 2.9, 18.82], [-6.46, 0.03, 18.68], [-5.03, 3.09, 31.82], [-7.86, 3.05, 31.83], [-9.71, 0.46, 31.66], [-6.92, 0.44, 31.66], [-8.79, 1.76, 29.59], [-7.85, 7.0, 29.59], [-5.98, 1.77, 29.63], [-6.92, 4.37, 29.63], [-5.05, 3.07, 27.4], [-7.85, 3.07, 27.4], [-9.73, 0.46, 27.4], [-6.92, 0.46, 27.4], [-8.78, 1.77, 25.19], [-7.87, 7.0, 25.21], [-5.99, 1.76, 25.22], [-6.91, 4.39, 25.2], [-5.04, 3.08, 22.98], [-7.82, 3.12, 22.99], [-9.75, 0.45, 23.05], [-6.92, 0.47, 23.04], [-8.81, 1.88, 20.9], [-7.86, 7.01, 20.87], [-5.98, 1.68, 20.86], [-6.88, 4.28, 20.74], [-8.77, 5.71, 31.82], [-0.38, 5.66, 31.83], [-2.22, 3.07, 31.66], [-10.67, 3.05, 31.66], [-1.31, 4.37, 29.59], [-0.36, 1.77, 29.59], [-9.72, 4.38, 29.63], [-10.66, 6.99, 29.63], [-8.79, 5.69, 27.4], [-0.37, 5.69, 27.4], [-2.24, 3.07, 27.4], [-10.66, 3.07, 27.4], [-1.3, 4.37, 25.18], [-0.35, 1.78, 25.2], [-9.73, 4.37, 25.21], [-10.67, 6.99, 25.24], [-8.81, 5.66, 23.01], [-0.39, 5.62, 23.01], [-2.22, 3.1, 22.99], [-10.65, 3.08, 22.97], [-1.19, 4.27, 20.5], [-0.4, 1.62, 20.8], [-9.62, 4.43, 20.79], [-10.74, 6.9, 21.0], [-1.28, 0.48, 31.82], [-4.12, 0.43, 31.83], [-5.97, 5.69, 31.66], [-3.18, 5.67, 31.66], [-5.05, 6.99, 29.59], [-4.11, 4.38, 29.59], [-2.24, 7.0, 29.63], [-3.17, 1.76, 29.63], [-1.3, 0.46, 27.4], [-4.11, 0.46, 27.4], [-5.98, 5.68, 27.4], [-3.17, 5.69, 27.4], [-5.08, 6.98, 25.21], [-4.11, 4.39, 25.18], [-2.24, 6.99, 25.24], [-3.17, 1.78, 25.24], [-1.32, 0.47, 23.08], [-4.1, 0.47, 23.1], [-6.0, 5.66, 22.98], [-3.17, 5.69, 23.01], [-5.05, 7.0, 20.93], [-4.0, 4.43, 20.73], [-2.22, 7.05, 20.96], [-3.23, 1.82, 20.98]], "largest_force_eV_per_A": 0.035}, "notes_on_the_results": {"warnings": ["The joined cell has rearranged, moving an atom of Pt in Pt₃Si by 2.0 Å, and another search could end elsewhere."]}, "run_times": ["structure search with the learned potential PET-MAD and D3 (152 atoms): 710 s on 16 vCPUs (AMD EPYC).", "r²SCAN+rVV10 relaxation of a slab in our DFT code, 3 runs (72 to 152 atoms): 118 to 303 s each on 16 vCPUs (AMD EPYC, Intel Xeon).", "r²SCAN+rVV10 single point of a slab in our DFT code (152 atoms): 305 s on 60 vCPUs (AMD EPYC).", "r²SCAN+rVV10 single point of a slab in our DFT code, 2 runs (72 to 80 atoms): 98 to 117 s each on 16 vCPUs (Intel Xeon)."]}